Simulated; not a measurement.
{"material": "amorphous Hf₅₃Al₃₉Nb₈ oxide", "nominal_atomic_percent": {"Al": 13.71, "Hf": 18.63, "Nb": 2.81, "O": 64.85}, "how_its_cells_were_made": "The learned potential PET-MAD-S 1.6 cooled 6 melts of about 97 atoms (starting temperature 3600 to 4400 K) at 79 to 97 K/ps, with its pressure corrected to DFT's, to 45% of their starting temperature, and then to 300 K in a few ps. VASP, in r²SCAN+rVV10 without spin, then relaxed each glass's atoms and volume at 0 K. Springs kept the hot anions from pairing. So fast a quench leaves more disorder than a real glass has, and the composition may really crystallise or unmix.", "cell": "Number 3 of 6. One cell's values scatter about the glass's.", "atoms_in_the_cell": {"Al": 13, "Hf": 18, "Nb": 3, "O": 63}, "structure": {"method": "A learned potential's quench, last relaxed in r²SCAN+rVV10 by our DFT code.", "cubic_cell_side_angstrom": 10.444, "positions_angstrom": {"Al": [[5.74, 6.36, 1.52], [6.75, 10.28, 5.35], [1.87, 2.83, 4.85], [5.66, 4.01, 2.86], [6.93, 6.9, 9.67], [0.63, 5.61, 4.04], [7.01, 9.73, 8.52], [6.43, 8.82, 2.34], [5.66, 7.64, 4.85], [4.82, 5.19, 8.79], [9.19, 0.51, 6.51], [6.91, 5.63, 7.04], [3.04, 5.77, 6.17]], "Hf": [[3.71, 0.12, 6.04], [9.49, 1.77, 3.07], [4.17, 7.96, 7.69], [3.52, 1.85, 8.86], [1.32, 9.67, 8.68], [4.35, 1.23, 3.12], [1.89, 4.63, 9.53], [4.98, 3.12, 5.87], [4.26, 9.62, 0.2], [0.67, 8.12, 6.1], [8.89, 4.7, 1.41], [9.23, 8.87, 3.74], [9.05, 9.84, 0.37], [1.69, 9.95, 3.01], [8.07, 5.09, 4.44], [1.14, 1.69, 0.6], [9.69, 6.69, 9.23], [1.49, 7.39, 1.1]], "Nb": [[9.86, 3.8, 6.91], [2.79, 4.66, 2.23], [6.79, 1.79, 0.55]], "O": [[3.31, 1.82, 5.03], [5.6, 4.42, 7.35], [5.92, 2.39, 2.16], [7.01, 5.2, 2.33], [1.55, 6.4, 5.44], [5.89, 7.99, 0.64], [5.78, 6.81, 8.15], [5.01, 1.25, 10.2], [4.3, 6.9, 5.78], [5.3, 9.16, 6.05], [5.57, 7.43, 3.06], [9.43, 7.52, 5.12], [10.11, 2.91, 1.37], [9.57, 5.77, 3.0], [2.19, 3.5, 0.93], [2.8, 8.86, 1.53], [8.02, 8.45, 9.3], [0.39, 8.3, 2.56], [7.57, 0.44, 9.73], [8.28, 6.3, 0.32], [7.62, 3.34, 0.17], [2.62, 0.37, 10.06], [2.8, 5.89, 0.48], [0.6, 7.63, 8.04], [4.57, 5.29, 2.24], [0.16, 4.93, 8.3], [0.57, 9.54, 4.65], [7.99, 4.32, 6.36], [2.63, 1.1, 2.04], [8.11, 0.92, 1.66], [10.38, 9.87, 7.15], [0.29, 5.62, 0.26], [7.57, 10.25, 6.93], [0.1, 8.38, 10.35], [0.02, 0.45, 9.75], [5.66, 1.13, 4.84], [3.29, 4.13, 5.74], [3.93, 3.25, 3.15], [1.81, 6.26, 2.78], [1.55, 2.65, 9.23], [8.19, 8.77, 1.93], [2.99, 8.41, 9.35], [4.75, 1.62, 7.27], [5.36, 10.21, 1.94], [8.07, 6.06, 8.29], [3.41, 9.98, 4.08], [3.21, 5.96, 8.0], [3.81, 3.81, 9.22], [5.73, 5.62, 10.27], [1.0, 3.07, 6.34], [0.05, 0.27, 1.86], [7.01, 9.0, 4.16], [6.91, 6.51, 5.48], [0.8, 1.64, 3.97], [6.16, 4.03, 4.54], [9.97, 4.8, 5.22], [8.69, 0.41, 4.71], [2.59, 8.83, 6.66], [8.48, 3.41, 3.31], [2.44, 0.64, 7.58], [9.15, 2.1, 7.2], [5.27, 9.42, 8.75], [1.55, 4.11, 3.67]]}}, "density": {"method": "The volume that VASP's r²SCAN+rVV10 gave after the learned potential's quench.", "known_error": "It was 4% from the measured density (root mean square) in 45 oxide glasses and dense films.", "g_per_cm3": 7.07}, "thermal_conductivity": {"method": "Calculated by the harmonic theory of Allen and Feldman, in r²SCAN+rVV10 without spin, by our plane-wave PAW DFT code. That relaxed the cell's atoms again at its volume, to 0.003 eV/Å, and found its force constants by perturbation theory, at 500 eV and Γ. They were interpolated to 4×4×4 wavevectors, with the long-ranged forces of the Born charges. A mode's diffusivity sums its couplings to the others by the heat flux, and we gave that sum's delta function a Gaussian's standard deviation of 1.4 meV, which is four spacings of the lower half of the modes. The modes have Bose–Einstein statistics, and the structure is frozen at every temperature. Anharmonicity, the long free paths of sound waves, any electrons' heat and a film's interfaces are left out.", "known_error": "It usually reads low, and it failed its check on films. For about 55 bulk oxide glasses at room temperature, it gave a median 0.8 of the measured value, and 0.65 to 1.1 for eight in ten. About a quarter of those were measured as diffusivities, which we multiplied by our own heat capacities. For 19 oxide and nitride films the median was 0.8 too, but that range was 0.5 to 1.6, and it predicted the changes between one laboratory's films no better than assuming none. In–Zn and In–Ga–Zn oxides read 0.45 to 0.75, and no oxide of Hf or Zr could be checked. Other temperatures are nearly unchecked, and the cold values can be much lower still, as Si₃N₄'s was at 100 K.", "at_300_k_w_per_m_k": 0.926, "along_x_y_and_z_at_300_k_w_per_m_k": [0.903, 0.94, 0.935], "by_temperature_w_per_m_k": {"100 K": 0.382, "150 K": 0.574, "200 K": 0.727, "250 K": 0.842, "300 K": 0.926, "400 K": 1.03, "500 K": 1.09, "600 K": 1.13}}, "dielectric_response": {"method": "Perturbation theory in r²SCAN+rVV10 by our DFT code, on a shifted 2×2×2 mesh, with the ions' part from the harmonic modes at Γ. One soft mode can dominate that part in a cell.", "known_error": "These weren't themselves checked against measurements. In 356 oxide cells both constants were a median 2% above those of a method in VASP, whose static constant erred by about 25% against measured oxides. That one was 1.6 to 1.8 times too high for five of nine films with much La or Zr, and only 0.4 to 0.6 of the four highest measured constants, those of Nb₂O₅, SrTa₂O₆, LaLuO₃ and a bismuth borate.", "electronic_dielectric_constant": 3.89, "static_dielectric_constant": 14.5, "mean_born_charges_e": {"Al": 3.07, "Hf": 4.81, "Nb": 5.18, "O": -2.25}}, "run_times": ["r²SCAN+rVV10 relaxation, perturbation theory with a field and Allen–Feldman sums in our DFT code (97 atoms): 525 s on 16 vCPUs (AMD EPYC)."]}